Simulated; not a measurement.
{"material": "amorphous SiO₂/largely crystalline HfO₂ with an oxide layer of 50% Cs and 50% Te", "family": "dipole layers between amorphous silica and largely crystalline hafnia", "design": {"dopant": "Te", "codopant": "Cs", "share": 50}, "added_cations_1e14_per_cm2": {"Cs": 3.63, "Te": 3.63}, "method": "Learned potentials made this structure. NEP89 quenched the two films, and PET-MAD relaxed them, and then, with every mass set to 25 u, melted the middle of the stack at 5000 K, held it at 3200 K for 4.5 ps, cooled it to 1400 K in 9 ps and then to 100 K, and relaxed it. r²SCAN at 500 eV (PAW, Γ point, dipole correction) then relaxed it for up to 12 steps, towards 0.12 eV/Å. Atoms tagged 0 stayed where the potentials put them, and those tagged 2 moved as one body. The undoped stacks' and crystalline oxides' values were calculated beforehand in the DFT code, with the same PAW files. A threshold shift is the vacuum step of a blank, which is the same stack with a layer of HfO₂, less this stack's.", "check_against_measurements": "This method missed its check: for six elements, differences between mean shifts were 0.32 V off, where 0.25 was allowed and predicting no change gives 0.44. That supports a large change's direction, and not its size. The other quantities are unchecked. No measured shift was compared for Cs. No measured shift was compared for Te.", "limits": "There is no silicon channel, gate metal or fixed charge, and the layer was put at the interface by hand. The potentials have no explicit long-range electrostatics. PET-MAD's energies favour large dipoles more than r²SCAN's do, so it probably exaggerates differences between layers. The slab's free faces can set its gap. The melt's height is fixed by an assumed volume for each oxide, which the added thickness mostly repeats.", "note": "This is one small glass. Its step scatters from glass to glass by 0.6 to 1.2 V, depending on the layer, so only the mean of many is a prediction. A state's shares are as the DFT code divides it among the atoms, and another division would give other shares.", "zero_of_the_shifts": "The blank only adds HfO₂ to HfO₂, which should shift nothing, yet its vacuum step lies 0.26 ± 0.05 V from that of the stack with no layer, for an unknown cause. So the zero of these shifts is unsure by about that much, and those from the blank were mostly more negative than the measured ones.", "threshold_shift_of_all_cells_V": {"mean": -1.445, "standard_error": 0.093, "cells": 127, "mean_from_the_stack_with_no_layer": -1.183}, "r2SCAN": {"vacuum_step_hafnia_less_silica_eV": -2.028, "slab_gap_eV": 1.402, "highest_filled_state_shares": {"Si": 0.06, "O": 0.93, "Hf": 0.0, "Te": 0.0, "Cs": 0.0}, "lowest_empty_state_shares": {"Si": 0.0, "O": 0.43, "Hf": 0.09, "Te": 0.46, "Cs": 0.02}, "threshold_shift_V": 0.427, "largest_force_left_eV_per_angstrom": 0.091, "dopants": {"Cs": {"effective_coordination_number": 6.35, "oxygen_bond_angstrom": 3.144, "share_of_its_oxygens_on_Si": 0.5, "share_of_its_oxygens_on_Hf": 0.42}, "Te": {"effective_coordination_number": 3.12, "oxygen_bond_angstrom": 1.903, "share_of_its_oxygens_on_Si": 0.15, "share_of_its_oxygens_on_Hf": 0.69}}, "Si_O_Si_bridges": 46, "oxygens_on_one_Si": 4, "O_O_bonds": 0}, "structure_from_the_learned_potentials": {"cell_angstrom": [10.5, 10.5, 30.0], "elements": "Si Si Si Si O Si O O O O O O O O Si O Si O O O O Si Si O Si O Si Si O Si O Si O O Si O O Si Si O Si O O O Si O Si O O O O O O O O Si O O O Si O O O O O O Si O O O Si O O O O Hf Hf Hf O O Hf O Hf O Hf O O Hf O O Hf Hf O O Hf Hf O O Hf Hf O O O O Hf O O Hf O Hf O O Hf O O O O O O O Hf O O O O Hf Hf O O O O O Hf Hf O O O O O O O O Hf Hf Te O Te O O Te O O O O Cs O O O Cs Cs Cs Te", "tags": "101101010100101010011001100100000010100100011100110111110010110101011110122222222111122111122121111111221112212121212212111211212211122212122222111111111111111111", "positions_angstrom": [[5.307, 9.866, 11.271], [0.029, 0.477, 6.111], [3.931, 1.807, 11.472], [1.414, 1.067, 9.763], [0.359, 4.674, 5.472], [9.366, 2.542, 10.897], [9.82, 3.483, 7.494], [8.68, 1.182, 11.593], [0.684, 6.24, 7.682], [6.879, 9.594, 11.724], [0.181, 1.954, 5.46], [3.672, 9.9, 7.763], [10.219, 7.542, 9.981], [10.15, 7.222, 5.483], [4.41, 3.875, 9.399], [7.643, 7.976, 5.561], [10.306, 6.208, 9.021], [6.54, 6.491, 7.359], [8.519, 3.264, 5.191], [6.334, 9.719, 7.31], [10.01, 6.427, 12.369], [5.299, 6.483, 8.371], [2.772, 0.63, 7.162], [2.903, 4.086, 9.964], [8.376, 10.089, 11.252], [7.267, 3.893, 7.413], [9.726, 9.904, 8.632], [1.978, 5.085, 10.806], [4.418, 3.445, 7.862], [9.18, 8.419, 5.988], [9.658, 9.838, 5.312], [4.358, 3.107, 6.292], [4.987, 6.878, 5.28], [2.139, 1.494, 8.39], [10.402, 4.838, 12.856], [1.559, 10.446, 6.32], [4.241, 8.677, 11.647], [0.732, 6.16, 6.052], [6.57, 6.749, 5.771], [5.183, 7.94, 9.048], [3.713, 6.039, 5.943], [9.44, 8.628, 7.607], [3.912, 6.239, 7.547], [4.865, 2.696, 10.45], [5.186, 9.492, 8.32], [2.874, 6.444, 10.916], [8.556, 4.02, 8.368], [9.779, 0.637, 7.556], [5.382, 1.355, 16.883], [1.458, 4.634, 12.288], [2.232, 6.563, 5.55], [0.314, 2.134, 10.314], [5.334, 5.245, 9.489], [9.414, 9.034, 11.973], [8.405, 3.12, 9.716], [10.448, 7.809, 11.594], [7.074, 5.351, 5.12], [8.817, 5.601, 8.691], [9.454, 3.74, 11.988], [9.993, 3.36, 5.883], [0.597, 5.175, 9.98], [2.614, 1.065, 10.877], [3.708, 4.437, 5.595], [0.61, 10.146, 9.531], [3.584, 1.677, 6.203], [1.469, 8.274, 11.988], [7.146, 3.866, 5.789], [3.555, 2.74, 12.75], [5.257, 10.336, 9.756], [8.492, 9.955, 9.662], [2.999, 7.65, 12.004], [5.812, 2.971, 5.558], [9.933, 3.152, 19.768], [0.724, 6.689, 24.827], [7.727, 6.689, 24.82], [4.227, 0.07, 23.349], [5.976, 2.734, 24.45], [7.726, 0.072, 23.351], [5.976, 4.205, 23.057], [9.478, 6.734, 22.864], [9.475, 2.734, 24.456], [6.299, 5.158, 19.105], [3.754, 7.534, 17.957], [8.87, 0.701, 18.974], [9.434, 6.779, 20.713], [5.977, 6.733, 22.864], [9.477, 4.205, 23.066], [3.712, 0.274, 17.067], [6.147, 7.507, 14.452], [4.234, 5.525, 21.233], [7.905, 9.447, 19.512], [7.727, 5.32, 23.347], [7.722, 3.882, 24.877], [2.244, 3.432, 20.3], [0.726, 5.322, 23.352], [7.226, 1.14, 17.511], [4.211, 0.557, 21.221], [0.762, 0.65, 21.057], [0.626, 8.342, 18.101], [2.526, 1.516, 20.558], [4.631, 3.629, 15.152], [0.066, 10.109, 17.025], [2.473, 1.485, 22.867], [2.475, 9.458, 23.066], [9.428, 1.539, 20.717], [4.811, 9.048, 16.939], [3.963, 6.692, 16.131], [0.724, 0.072, 23.352], [5.978, 1.482, 22.867], [5.967, 6.509, 20.704], [2.472, 6.736, 22.869], [6.28, 0.176, 19.151], [4.226, 5.321, 23.348], [4.976, 2.814, 19.693], [4.228, 6.687, 24.822], [7.552, 7.849, 20.649], [9.475, 9.456, 23.061], [4.227, 3.88, 24.875], [2.94, 1.255, 15.431], [5.977, 9.454, 23.06], [6.019, 1.392, 20.749], [7.764, 0.14, 21.248], [7.82, 5.419, 21.207], [0.726, 1.44, 24.827], [7.829, 9.271, 17.442], [8.232, 4.14, 19.518], [2.476, 2.734, 24.452], [9.872, 8.553, 19.696], [7.725, 9.131, 24.877], [0.723, 9.132, 24.878], [0.638, 5.71, 21.2], [7.597, 2.68, 20.818], [2.436, 5.363, 20.328], [2.475, 7.984, 24.454], [4.227, 9.129, 24.876], [0.726, 3.882, 24.88], [3.648, 5.187, 18.533], [7.726, 1.439, 24.826], [2.433, 9.055, 17.575], [4.225, 1.438, 24.821], [2.476, 4.207, 23.063], [9.475, 1.485, 22.87], [5.976, 7.983, 24.45], [9.475, 7.983, 24.45], [3.032, 3.014, 14.587], [8.35, 0.814, 15.899], [9.132, 9.433, 16.013], [7.514, 3.088, 17.897], [3.417, 7.024, 13.434], [5.078, 3.955, 18.187], [1.928, 6.949, 18.966], [10.008, 7.645, 16.685], [9.246, 5.802, 19.03], [2.839, 1.066, 18.644], [6.95, 2.376, 13.818], [10.141, 4.581, 14.37], [4.89, 0.675, 12.148], [4.986, 7.68, 19.498], [8.0, 5.742, 15.968], [6.901, 6.49, 11.756], [0.274, 2.614, 16.973], [4.454, 8.051, 14.867]]}, "structure_after_r2SCAN": {"cell_angstrom": [10.5, 10.5, 30.0], "elements": "Si Si Si Si O Si O O O O O O O O Si O Si O O O O Si Si O Si O Si Si O Si O Si O O Si O O Si Si O Si O O O Si O Si O O O O O O O O Si O O O Si O O O O O O Si O O O Si O O O O Hf Hf Hf O O Hf O Hf O Hf O O Hf O O Hf Hf O O Hf Hf O O Hf Hf O O O O Hf O O Hf O Hf O O Hf O O O O O O O Hf O O O O Hf Hf O O O O O Hf Hf O O O O O O O O Hf Hf Te O Te O O Te O O O O Cs O O O Cs Cs Cs Te", "tags": "101101010100101010011001100100000010100100011100110111110010110101011110122222222111122111122121111111221112212121212212111211212211122212122222111111111111111111", "positions_angstrom": [[5.262, 9.948, 11.264], [0.029, 0.477, 6.111], [3.877, 1.878, 11.48], [1.394, 1.088, 9.758], [0.359, 4.674, 5.472], [9.361, 2.572, 10.902], [9.82, 3.483, 7.494], [8.667, 1.226, 11.607], [0.684, 6.24, 7.682], [6.834, 9.68, 11.712], [0.181, 1.954, 5.46], [3.672, 9.9, 7.763], [10.168, 7.604, 9.935], [10.15, 7.222, 5.483], [4.403, 3.898, 9.386], [7.643, 7.976, 5.561], [10.287, 6.249, 9.006], [6.54, 6.491, 7.359], [8.519, 3.264, 5.191], [6.357, 9.68, 7.347], [9.961, 6.484, 12.312], [5.299, 6.483, 8.371], [2.772, 0.63, 7.162], [2.899, 4.169, 9.942], [8.336, 10.146, 11.238], [7.267, 3.893, 7.413], [9.726, 9.904, 8.632], [1.994, 5.158, 10.81], [4.418, 3.445, 7.862], [9.18, 8.419, 5.988], [9.658, 9.838, 5.312], [4.358, 3.107, 6.292], [4.987, 6.878, 5.28], [2.139, 1.494, 8.39], [10.378, 4.921, 12.818], [1.559, 10.446, 6.32], [4.198, 8.758, 11.661], [0.732, 6.16, 6.052], [6.57, 6.749, 5.771], [5.157, 7.931, 9.069], [3.713, 6.039, 5.943], [9.44, 8.628, 7.607], [3.912, 6.239, 7.547], [4.832, 2.725, 10.444], [5.192, 9.489, 8.319], [2.925, 6.478, 11.048], [8.556, 4.02, 8.368], [9.779, 0.637, 7.556], [5.452, 2.377, 16.905], [1.442, 4.698, 12.28], [2.232, 6.563, 5.55], [0.294, 2.161, 10.294], [5.35, 5.247, 9.487], [9.353, 9.075, 11.963], [8.393, 3.149, 9.73], [10.386, 7.871, 11.543], [7.074, 5.351, 5.12], [8.817, 5.601, 8.691], [9.469, 3.77, 12.0], [9.993, 3.36, 5.883], [0.61, 5.28, 10.005], [2.568, 1.114, 10.897], [3.708, 4.437, 5.595], [0.604, 10.158, 9.54], [3.584, 1.677, 6.203], [1.404, 8.348, 11.92], [7.146, 3.866, 5.789], [3.513, 2.874, 12.703], [5.205, 10.368, 9.746], [8.486, 10.005, 9.654], [2.937, 7.771, 12.035], [5.812, 2.971, 5.558], [9.925, 4.314, 19.819], [0.707, 7.906, 24.9], [7.71, 7.906, 24.893], [4.21, 1.287, 23.422], [5.959, 3.952, 24.523], [7.709, 1.289, 23.424], [5.959, 5.422, 23.13], [9.462, 7.951, 22.937], [9.458, 3.951, 24.53], [6.287, 6.309, 19.145], [3.747, 8.575, 18.004], [8.893, 1.846, 19.048], [9.417, 7.926, 20.786], [5.96, 7.95, 22.937], [9.46, 5.423, 23.139], [3.814, 1.248, 17.152], [6.006, 7.859, 14.435], [4.223, 6.699, 21.31], [7.913, 10.594, 19.596], [7.71, 6.537, 23.42], [7.705, 5.099, 24.95], [2.251, 4.544, 20.366], [0.71, 6.539, 23.426], [7.284, 2.293, 17.574], [4.211, 1.724, 21.298], [0.747, 1.813, 21.129], [0.629, 9.418, 18.2], [2.524, 2.626, 20.591], [4.698, 4.327, 14.742], [0.095, 11.181, 17.114], [2.456, 2.703, 22.94], [2.458, 10.675, 23.139], [9.422, 2.714, 20.784], [4.749, 9.977, 16.872], [3.871, 7.489, 16.268], [0.707, 1.289, 23.426], [5.961, 2.7, 22.94], [5.951, 7.671, 20.767], [2.456, 7.954, 22.942], [6.3, 1.334, 19.211], [4.209, 6.538, 23.421], [4.99, 3.954, 19.721], [4.211, 7.904, 24.896], [7.53, 9.009, 20.725], [9.458, 10.674, 23.134], [4.21, 5.097, 24.948], [3.016, 2.023, 15.47], [5.96, 10.672, 23.133], [6.018, 2.545, 20.814], [7.757, 1.313, 21.319], [7.799, 6.577, 21.264], [0.709, 2.657, 24.901], [7.848, 10.375, 17.535], [8.227, 5.3, 19.566], [2.459, 3.951, 24.526], [9.872, 9.686, 19.784], [7.708, 10.348, 24.95], [0.706, 10.349, 24.951], [0.619, 6.865, 21.286], [7.582, 3.846, 20.859], [2.416, 6.474, 20.427], [2.458, 9.202, 24.527], [4.21, 10.346, 24.95], [0.709, 5.1, 24.953], [3.652, 6.285, 18.652], [7.709, 2.657, 24.899], [2.447, 10.127, 17.743], [4.208, 2.655, 24.895], [2.459, 5.424, 23.137], [9.459, 2.702, 22.943], [5.96, 9.2, 24.523], [9.458, 9.201, 24.523], [3.069, 3.639, 14.41], [8.415, 1.9, 15.993], [9.155, 10.516, 16.122], [7.507, 4.252, 17.938], [3.271, 7.343, 13.569], [5.082, 5.109, 18.248], [1.898, 8.0, 19.035], [10.017, 8.724, 16.757], [9.245, 6.96, 19.097], [2.895, 2.144, 18.706], [6.84, 2.661, 13.669], [10.172, 4.764, 14.354], [4.828, 0.742, 12.16], [4.975, 8.806, 19.533], [8.338, 6.591, 15.784], [6.705, 6.516, 11.859], [0.43, 3.648, 17.057], [4.356, 8.533, 14.769]]}, "run_times": ["melt and quench of 2 cells with the learned potential PET-MAD, 64 runs (162 atoms): 2,031 to 5,428 s each on 4 vCPUs (AMD EPYC, Intel Xeon).", "r²SCAN relaxation, 127 runs (162 atoms): 138 to 1,164 s each on 16 vCPUs (AMD EPYC, Intel Xeon).", "HSE06 single point, 4 runs (162 atoms): 661 to 1,314 s each on 16 vCPUs (AMD EPYC, Intel Xeon)."]}